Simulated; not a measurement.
{"formula": "Li3NiCr3S8", "space_group": "R-3m", "property": "refractive index and optical absorption", "method": {"name": "r²SCAN by independent particles, moved to HSE06's gap, without excitons, local fields, phonons or spin–orbit coupling", "program": "dft", "known_error": "We have no test on magnets, and in our tests on 54 other crystals with direct gaps over 1.2 eV, it missed the refractive index measured below the gap by 3% on average."}, "notes": ["HSE06 can open a false gap in a magnetic chalcogenide, pnictide or intermetallic compound of V, Cr, Fe, Co or Ni that is really a metal, or make a real gap far too wide: in one of our tests three times the measured one.", "The onsets share the error of HSE06's gap. In our tests on 44 magnetic insulators of 3d metals, HSE06 missed the measured gap, mostly an edge of absorption, by 0.7 eV on average, and was usually too wide.", "The remaining notes are on the crystal's structure and ground state.", "A non-collinear magnetic order, of which none was calculated, may be lower.", "r²SCAN can choose the wrong magnetic order, or give one to a crystal that really has none."], "caution": "Some of these results are doubtful; see the notes after them.", "values": {"refractive_index_at_long_wavelengths": 3.1, "electronic_permittivity": 9.61, "refractive_index_at_589_nm": 3.13, "refractive_index_at_589_nm_by_polarisation": {"across c": 3.36, "along c": 2.62}, "birefringence_at_long_wavelengths": 0.538, "birefringence_at_589_nm": 0.806, "abbe_number": null, "onset_of_direct_absorption_at_1_per_μm_eV": 1.15, "onset_above_band_gap_eV": 0.35, "onset_of_direct_absorption_at_10_per_μm_eV": 1.62, "direct_absorption_at_589_nm_per_μm": 18, "efficiency_of_an_ideal_solar_cell_0.5_μm_thick_by_direct_absorption_percent": 20.6}, "structure": {"cell": {"a": 6.887, "c": 18.044}, "sites": [["Li", "9d", 0.5, 0, 0.5], ["Ni", "3a", 0, 0, 0], ["Cr", "9e", 0.5, 0, 0], ["S", "6c", 0, 0, 0.258], ["S", "18h", 0.1601, 0.8399, 0.0711]], "relaxed_in": "r²SCAN", "starting_structure": "a calculated one, made by putting other elements into a structure from the Materials Project or the Crystallography Open Database and relaxing it with the learned potential PET-OMat"}, "ground_state": {"method": "r²SCAN", "program": "dft", "energy_above_hull_meV_per_atom": 48, "magnetic_order": "antiferromagnetic"}, "notes_on_the_results": {"notes": ["Every transition is moved up by 0.50 eV, which makes the least direct gap 0.81 eV, as in HSE06. That is also its band gap, to within 0.02 eV.", "The transition across r²SCAN's least direct gap is weak: its Kane energy 2|p|²/m is 0.02 eV, as a mean over polarisations (0.03 across c and 0.00 along c). That is summed over the 2 transitions within about 0.03 eV of the lowest. The first transition at that point whose mean Kane energy is 1 eV or more lies 3.05 eV higher.", "Direct absorption that is under 1 per μm, but can still matter in a thick piece, begins at the least direct gap of 0.81 eV.", "Some polarisation reaches 1 per μm at 1.11 eV, and at 1.26 eV all of them do, a spread of 0.16 eV. By axis, it is first reached at 1.14 eV across c and 1.16 eV along c.", "Up to 8 eV, the mean ε₂, smoothed by 0.1 eV, has peaks of 5.7 at 2.0 eV and 9.8 at 4.2 eV.", "Light of 589 nm lies above the direct gap, so the index there is the real part of a complex one, which we haven't tested and which can change fast with the wavelength. The mean index doesn't rise from 656 nm to 486, where it is 3.40 and 3.11, so it has no Abbe number.", "Sunlight (AM1.5G) offers 54.8 mA/cm² above the band gap of 0.80 eV, of which a film 500 nm thick on a mirror, with no reflection at its front, absorbs 44.2. With only the radiative loss of a perfect absorber with that gap, a film's efficiency would be 20.6%. That is as uncertain as the absorption near the edge.", "The shift exceeds the gap that it corrects, so the strength of the absorption near the edge is uncertain. Where that absorption is strong, the index is uncertain too, even at long wavelengths. In a magnet one shift for all transitions is crude, and those within an ion's own shell, which colour many such crystals, are missing. Its magnetic order, with its orbitals, has less symmetry than the given structure, and so adds to any difference between polarisations. Domains, or warmth, would average that part out.", "The order of its spins splits polarisations that the given structure makes alike, so the spread of the onsets is unsure, and the birefringence may owe something to that order.", "The remaining notes are on the crystal's structure and ground state.", "In its magnetic order, a distortion shifts atoms by up to 0.02 Å, which is averaged out in the structure that is given.", "Without a U, the gap in r²SCAN of a compound with moments on an open d shell can be several times too narrow."]}, "run_times": {"this_property": ["HSE06 single point with band energies, 2 runs (30 atoms, 18 k-points, bands at 6 k-points, spin-polarised): 3.9 to 4.0 min each on 16 vCPUs (Intel Xeon).", "PBEsol+U single point, 6 runs (30 atoms, 8 k-points, spin-polarised): 13 to 25 s each on 4 vCPUs (Intel Xeon), summing to 2.0 min.", "PBEsol+U search for the lowest filling of the orbitals (30 atoms, 8 k-points, spin-polarised, light settings): 2.9 min on 4 vCPUs (Intel Xeon).", "r²SCAN single point with independent-particle optics (30 atoms, 108 k-points, 258 bands, k·p interpolation between the k-points, spin-polarised): 5.1 min on 16 vCPUs (Intel Xeon).", "r²SCAN single point with independent-particle optics (30 atoms, 108 k-points, 1 k-point for the optics, 76 empty bands, spin-polarised): 4.3 min on 16 vCPUs (Intel Xeon).", "Together these used 4.9 vCPU-hours."]}}